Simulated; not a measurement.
{"formula": "ZnMoF5", "space_group": "C2/c", "property": "surface energy and band edges", "of": {"face": "(0 0 1)", "termination": "half a plane of ZnF, with F at 0.70 Å beneath it as cut"}, "method": {"name": "r²SCAN+U (U = 2.7 eV on Mo) on a slab, with HSE06 for the band edges that are marked so", "program": "dft", "known_error": "Magnets with a gap are untested, and on ten faces of other crystals ionisation energies were on average 0.8 eV too low in r²SCAN and 0.4 eV off in HSE06, and up to 1.7 and 1.1 too low. No slab in those tests had a U."}, "notes": ["The slab was started in the crystal's magnetic order, and no other was tried at the face.", "The band edges are the crystal's own, and leave out the face's states in the gap.", "The moments are sizes, for each element's outermost atoms, however deep those lie. Each is within a sphere whose radius is about 0.4 of its atom's shortest bond, so a change in that bond at the face changes the value by that alone.", "The cut leaves half of one plane on each side, and a face that ends in a whole plane can have very different values.", "The cut breaks 10.9 Zn–F (1.91 to 2.30 Å) and 3.6 Mo–F (2.09 Å) bonds per nm², besides 3.6 Zn–F (2.64 Å) contacts, for the two new faces together.", "With a U, the d or f electrons at a face may have several states, and no other was sought.", "The slab is bare and stoichiometric. A learned potential (PET-OMat) chose its cut and starting positions, from which r²SCAN+U relaxed it, with its middle held. A reconstruction may have been missed.", "The remaining notes are on the crystal's structure and ground state.", "The gap in r²SCAN+U may be too narrow, but a U on Mo or W can also open a gap in a crystal that is really a metal.", "r²SCAN+U can choose the wrong magnetic order, or give one to a crystal that really has none."], "caution": "Some of these results are doubtful; see the notes after them.", "values": {"surface_energy_J_per_m2": 0.98, "ionisation_energy_eV": 8.48, "electron_affinity_eV": 4.66, "ionisation_energy_hse06_eV": 8.28, "electron_affinity_hse06_eV": 4.37, "gap_at_face_eV": 2.59, "filled_surface_states_above_valence_top_eV": 0.93, "empty_surface_states_below_conduction_bottom_eV": 0.31, "tensile_surface_stress_averaged_over_directions_N_per_m": -0.5, "outer_atoms_move_out_from_slab_middle_A": {"Zn": -1.81, "F": -0.59}, "moment_within_spheres_of_topmost_atoms_μB": {"Mo": 1.5}, "their_moment_within_spheres_in_the_crystal_μB": {"Mo": 1.73}}, "structure": {"cell": {"a": 8.568, "b": 6.447, "c": 7.668, "beta": 115.16}, "sites": [["Zn", "4e", 0, 0.5156, 0.25], ["Mo", "4a", 0, 0, 0], ["F", "4e", 0, 0.8724, 0.25], ["F", "8f", 0.0311, 0.308, 0.455], ["F", "8f", 0.2424, 0.4383, 0.8503]], "relaxed_in": "r²SCAN+U (U = 2.7 eV on Mo)", "starting_structure": "a calculated one from the Alexandria database", "slab": {"atoms": 84, "thickness_A": 20.8, "surface_cell": {"a": 6.45, "b": 8.57, "gamma": 90.0}}}, "ground_state": {"method": "r²SCAN+U", "program": "dft", "energy_above_hull_meV_per_atom": 64, "magnetic_order": "antiferromagnetic", "kind_of_order_is_decided_in_this_method": false}, "notes_on_the_results": {"notes": ["Relaxing forms new Zn–F bonds of 2.01 Å in place of severed ones.", "It moves F atoms by up to 2.8 Å, so the values are of a face that has rearranged, and may no longer end as it was cut.", "Another cut of this face, which the learned potential puts about as low or lower, wasn't calculated to the end or failed a check.", "The remaining notes are on the crystal's structure and ground state.", "The crystal's relaxation moved far from the starting structure.", "The magnetic order is undecided, since the lowest states are too close to rank with confidence.", "The gap depends on the order: in r²SCAN+U and on the same k-points, another state, with a net moment of 3.0 μB per formula unit, has a gap that is 0.32 eV narrower."]}, "run_times": {"this_property": ["The learned potential PET-OMat, first guess at the structure, which DFT may not use (14 atoms): 10 s on 4 vCPUs (AMD EPYC).", "The learned potential PET-OMat, screening and relaxations of candidate slabs, 4 runs: from 2.9 min (at most 96 atoms, 1 face) to 11 min (at most 96 atoms, 15 faces) on 16 vCPUs, summing to 20 min.", "r²SCAN+U relaxation in a fixed cell, 6 runs (spin-polarised, cell with vacuum): from 60 s (42 atoms, 9 k-points, 12 steps) to 4.8 min (84 atoms, 6 k-points, 13 steps) on 16 vCPUs (AMD EPYC), summing to 16 min.", "r²SCAN+U single point, 16 runs (spin-polarised): from 8 s (14 atoms, 60 k-points) to 28 min (70 atoms, 77 k-points, cell with vacuum) on 16 vCPUs (AMD EPYC), summing to 49 min.", "r²SCAN+U single point with band energies, 2 runs (12 k-points, spin-polarised, cell with vacuum): 2.0 min (70 atoms, bands at 29 k-points) and 4.3 min (84 atoms, bands at 20 k-points) on 16 vCPUs (AMD EPYC).", "r²SCAN+U single point with band energies (14 atoms, 45 k-points, bands at 1 k-point, spin-polarised): 19 s on 4 vCPUs (AMD EPYC).", "HSE06 single point with band energies (14 atoms, 45 k-points, bands at 2 k-points, spin-polarised): 32 s on 16 vCPUs (AMD EPYC).", "PBEsol+U single point (14 atoms, 16 k-points, spin-polarised): 8 s on 4 vCPUs (AMD EPYC).", "HSE06 single point (14 atoms, 45 k-points, spin-polarised): 2.5 min on 16 vCPUs (AMD EPYC).", "HSE06 single point (56 atoms, 4 k-points, spin-polarised, cell with vacuum): 2.2 min on 16 vCPUs (AMD EPYC).", "Together these used 26 vCPU-hours.", "These runs were for 6 cuts of its faces together."]}}